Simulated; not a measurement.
{"formula": "Na4Sn2Si3O12", "space_group": "R-3c", "property": "refractive index and optical absorption", "method": {"name": "r²SCAN by independent particles, moved to HSE06's gap, without excitons, local fields, phonons or spin–orbit coupling", "program": "dft", "known_error": "In our tests on 54 crystals with direct gaps over 1.2 eV, it missed the refractive index measured below the gap by 3% on average, while Abbe numbers were about a quarter too high, and absorption near the edge was often only half the measured."}, "notes": ["The remaining notes are on the crystal's structure and ground state.", "The gap in r²SCAN is typically 20 to 30% too narrow, by our tests."], "structure": {"cell": {"a": 9.07, "c": 21.816}, "sites": [["Na", "6b", 0, 0, 0], ["Na", "18e", 0.3686, 0, 0.25], ["Sn", "12c", 0, 0, 0.1456], ["Si", "18e", 0.7054, 0, 0.25], ["O", "36f", 0.0203, 0.1839, 0.4157], ["O", "36f", 0.024, 0.2066, 0.689]], "relaxed_in": "r²SCAN", "starting_structure": "a calculated one from the Materials Project"}, "values": {"refractive_index_at_long_wavelengths": 1.62, "electronic_permittivity": 2.64, "refractive_index_at_589_nm": 1.64, "refractive_index_at_589_nm_by_polarisation": {"across c": 1.64, "along c": 1.63}, "birefringence_at_long_wavelengths": 0.014, "birefringence_at_589_nm": 0.015, "abbe_number": 60, "onset_of_direct_absorption_at_1_per_μm_eV": 6.32, "onset_above_band_gap_eV": 1.1, "onset_of_direct_absorption_at_10_per_μm_eV": 6.86, "direct_absorption_at_589_nm_per_μm": 0, "efficiency_of_an_ideal_solar_cell_0.5_μm_thick_by_direct_absorption_percent": 0.0}, "ground_state": {"method": "r²SCAN", "program": "dft", "energy_above_hull_meV_per_atom": 5, "magnetic_order": "none"}, "notes_on_the_results": {"notes": ["Every transition is moved up by 1.11 eV, which makes the least direct gap 5.22 eV, as in HSE06. That is also its band gap.", "The transition across r²SCAN's least direct gap, at Γ, is forbidden or nearly so: its Kane energy 2|p|²/m is under 0.01 eV. The first transition at that point whose mean Kane energy is 1 eV or more lies 1.24 eV higher.", "Direct absorption that is under 1 per μm, but can still matter in a thick piece, begins at the least direct gap of 5.22 eV.", "Some polarisation reaches 1 per μm at 6.29 eV, and at 6.44 eV all of them do, a spread of 0.15 eV. By axis, it is first reached at 6.29 eV across c and 6.44 eV along c.", "Up to 12 eV, the mean ε₂, smoothed by 0.1 eV, has peaks of 1.8 at 7.7 eV and 3.3 at 11.6 eV.", "The onsets share the error of HSE06's gap. In our tests on crystals other than halides to which it gave 4 to 6 eV, HSE06 missed 14 measured band gaps by 0.4 eV on average, nearly always too narrow, and 28 edges of absorption by as much, either way."]}, "run_times": {"this_property": ["HSE06 single point with band energies (42 atoms, 16 k-points, bands at 2 k-points): 42 s on 16 vCPUs (AMD EPYC).", "r²SCAN single point with independent-particle optics (42 atoms, 50 k-points, 264 bands, k·p interpolation between the k-points): 38 s on 16 vCPUs (AMD EPYC).", "r²SCAN single point with independent-particle optics (42 atoms, 50 k-points, 1 k-point for the optics, 69 empty bands): 16 s on 16 vCPUs (AMD EPYC).", "Together these used 26 vCPU-minutes."]}}